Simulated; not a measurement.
{"formula": "La2CuInS5", "space_group": "Cmc2_1", "property": "spin–orbit splittings at the band edges", "method": {"name": "r²SCAN with spin–orbit coupling", "program": "dft", "known_error": "In our tests on 11 semiconductors with no atom heavier than tellurium, r²SCAN's split-off energies were typically 5% under the measured ones (in Carrier and Wei, arXiv:cond-mat/0403409), while its gaps are usually too narrow, and its spin splittings have had only one test against measurement (Sakano et al., arXiv:1205.3005)."}, "notes": ["The bands, and so the gap, were made self-consistent with spin–orbit coupling, with no atom moved.", "The remaining notes are on the crystal's structure and ground state.", "r²SCAN puts Cu's and Ag's filled d levels too high, so such a compound's gap is typically 0.6 to 1.1 eV too narrow, and can close."], "caution": "Some of these results are doubtful; see the notes after them.", "values": {"r²SCAN_gap_without_the_coupling_eV": 0.49, "r²SCAN_gap_with_the_coupling_eV": 0.49, "valence_top_at": "Γ", "conduction_bottom_at": "Γ", "valence_spin_splitting_meV": 0, "valence_spin_splitting_coefficient_α_eV_Å": 0.1, "conduction_spin_splitting_meV": 0, "conduction_spin_splitting_coefficient_α_eV_Å": "under 0.05"}, "structure": {"cell": {"a": 3.96, "b": 16.646, "c": 11.745}, "sites": [["La", "4a", 0, 0.1114, 0], ["La", "4a", 0, 0.1233, 0.3857], ["Cu", "4a", 0, 0.4991, 0.7077], ["In", "4a", 0, 0.1922, 0.6852], ["S", "4a", 0, 0.0423, 0.6334], ["S", "4a", 0, 0.2901, 0.0308], ["S", "4a", 0, 0.3019, 0.3372], ["S", "4a", 0, 0.3532, 0.6877], ["S", "4a", 0, 0.4984, 0.4019]], "relaxed_in": "r²SCAN", "starting_structure": "a calculated one from the Alexandria database"}, "ground_state": {"method": "r²SCAN", "program": "dft", "energy_above_hull_meV_per_atom": 40, "magnetic_order": "none"}, "notes_on_the_results": {"notes": ["r²SCAN's gap with the coupling, 0.49 eV, is well under HSE06's with spin–orbit coupling, 1.06, which can make the spin splittings many times too large.", "Without the coupling, neither edge is a threefold level that lies clear of the other bands, so no split-off energy is given.", "Spins at the valence edge: the band's two branches lie within 1 meV of each other. Near Γ they part by 2αk, with a linear coefficient α of 0.10 eV Å along [1 0 0] and next to nothing across it. The spins keep mostly to one axis, along [0 1 0]. Their component along it makes up 100% of their squared length, with each direction of k weighted by its splitting squared. Rashba's pattern makes up 51% of the spins' squared length, with the same weights.", "Spins at the conduction edge: the band's two branches lie within 1 meV of each other. Near Γ they have no splitting that is linear in k, or one with a coefficient under 0.05 eV Å. The fit gives about 0.022, which is too small to be resolved here.", "The remaining notes are on the crystal's structure and ground state.", "The crystal lies 40 meV per atom above another structure of this formula, one from the Materials Project in space group Pnma."]}, "run_times": {"this_property": ["r²SCAN+SOC single point with band energies (18 atoms, 81 k-points, with a search for the band edges over many further k-points): 1.8 min on 16 vCPUs (AMD EPYC)."]}}